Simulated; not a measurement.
{"formula": "CsHoZnTe3", "space_group": "Cmcm", "property": "band gap under pressure", "method": {"name": "r²SCAN+rVV10, from cells of slightly less and more volume with the shape and atoms relaxed, at 0 K", "program": "our DFT code", "known_error": "In our tests of r²SCAN on nine mostly stiff crystals without moments, the gap's dE/d ln V was on average 1.0 eV from the measured one and its dE/dP 7 meV per GPa, though a soft crystal's error per GPa can be many times that; none of those tests used our PAW files with 4f in the core."}, "notes": ["With 4f held in the core, the band edges are those of the other electrons, and the real crystal may have a 4f level between them.", "The slopes leave out spin–orbit coupling, which can change them.", "The remaining notes are on the crystal's structure and ground state.", "Ho is calculated as trivalent, with its 4f electrons held in the core, so their moment and levels are left out. Its PAW file is pslibrary's, regenerated with an added f projector that was set by agreement with VASP.", "The gap in r²SCAN+rVV10 is typically 20 to 30% too narrow, by our tests.", "With spin–orbit coupling a gap in r²SCAN+rVV10 is usually too narrow, so it needn't be nearer the real one than the gap without.", "The ground state's values with spin–orbit coupling are our DFT code's without it, plus the changes that VASP finds in r²SCAN, since our DFT code can't add it with our PAW files that hold 4f electrons in the core."], "caution": "The crystal's structure or ground state is in some doubt; see the notes after the results.", "values": {"gap_slope_with_pressure_meV_per_GPa": null, "gap_slope_with_log_volume_eV": null, "least_direct_gap_slope_with_log_volume_eV": 1.03, "hydrostatic_bulk_modulus_GPa": 22.1}, "structure": {"cell": {"a": 4.364, "b": 16.744, "c": 11.568}, "sites": [["Cs", "4c", 0, 0.2554, 0.25], ["Ho", "4a", 0, 0, 0], ["Zn", "4c", 0, 0.5402, 0.25], ["Te", "4c", 0, 0.9419, 0.25], ["Te", "8f", 0, 0.3775, 0.5562]], "relaxed_in": "r²SCAN+rVV10", "starting_structure": "a measured one from the Crystallography Open Database"}, "ground_state": {"method": "r²SCAN+rVV10", "program": "our DFT code", "energy_above_hull_meV_per_atom": 0, "band_gap_eV": 1.7, "band_gap_with_spin_orbit_eV": 1.47, "magnetic_order_without_4f_moments": "none"}, "notes_on_the_results": {"notes": ["With 2% less and more volume (steps of 0.02 in ln V), and the shape and atoms relaxed, the pressure changes by +0.46 and −0.42 GPa, which is a bulk modulus of 22.1 GPa. Each 1% of volume changes a by 0.22%, b by 0.58% and c by 0.20%.", "The r²SCAN+rVV10 gap changes by −45 meV when squeezed and by +21 meV when stretched. Those make no single slope, as the bottom of the conduction bands moves to another k-point when stretched. The squeezed side alone gives a dE/d ln V of 2.23 eV and the stretched side 1.03, and neither counts as a result.", "The least direct gap changes by −22 meV when squeezed and by +20 meV when stretched, so its dE/d ln V is 1.03 eV and its dE/dP is −46.8 meV per GPa.", "The remaining notes are on the crystal's structure and ground state.", "The ground state's band edges weren't searched for again with spin–orbit coupling, so its gap with that may be too wide."]}, "run_times": {"this_property": ["Our DFT code, r²SCAN+rVV10 relaxation in a fixed cell, 6 runs (12 atoms, 120 k-points): from 14 s (1 step) to 33 s (4 steps) on 16 vCPUs (AMD EPYC), summing to 2.2 min.", "Our DFT code, r²SCAN+rVV10 single point with band energies, 3 runs (12 atoms, 24 k-points, bands at 54 k-points): 11 to 12 s each on 16 vCPUs (AMD EPYC), summing to 35 s.", "Together these used 45 vCPU-minutes."]}}